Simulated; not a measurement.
{"formula": "V7O13", "space_group": "P-1", "property": "relaxed structure and formation energy", "method": {"name": "r²SCAN", "program": "dft", "known_error": "On oxides and halides in our tests, it missed measured formation enthalpies by 0.07 eV per atom and volumes by 1% on average."}, "notes": ["A learned potential took the relaxation's first steps, and DFT finished it. No distortion of lower symmetry was looked for, except any that an order of spins or orbitals brings, so the crystal may be unstable against one.", "The hull is built from a list of measured and predicted phases of these elements, in the same method. Most of those were relaxed by a learned potential and then loosely by DFT, which in a few left the potential's cell as it was.", "In our tests the cohesive energies of 22 transition metals missed by 0.4 eV per atom on average, and a compound carries its elements' errors in proportion.", "The states at the Fermi level are averaged over about 0.1 eV.", "A label such as V1 counts that element's sites, in the structure's order.", "The formation energy is relative to bcc V and O₂ molecules.", "Our list of phases has no other structure of this formula, so none was compared.", "Without a U, r²SCAN can turn an insulating oxide or halide with moments into a metal.", "r²SCAN can give a metal moments that are too large, or that the real one lacks, and can choose the wrong order."], "values": {"formation_energy_eV_per_atom": -2.659, "energy_above_hull_meV_per_atom": 1, "cohesive_energy_eV_per_atom": 6.14, "band_gap_eV": 0.0, "states_at_fermi_level_per_eV_per_atom": 0.26, "unenhanced_sommerfeld_coefficient_mJ_per_K2_per_mol_of_atoms": 0.62, "density_g_per_cm3": 4.72, "volume_Å3_per_atom": 9.92, "magnetic_order": "ferromagnetic", "kind_of_order_is_decided_in_this_method": true, "net_moment_μB_per_formula_unit": 9.0, "dimensions_of_bonding": 3, "is_polar": false, "nearest_neighbours_Å": {"V–O": 1.73}, "neighbours": {"V1, V2, V4, V5, V6, V7 and V8": "6 O at 1.74 to 2.13 Å [VO₆ octahedron, uneven bonds, angles 76 to 106°]", "V3": "6 O (1 at 1.73 and 5 at 1.95 to 2.13 Å) [VO₆ octahedron, uneven bonds, angles 76 to 107°]", "O1, O3, O5, O7, O8, O9, O10 and O13": "3 V at 1.83 to 1.99 Å", "O2 and O6": "4 V at 1.96 to 2.13 Å", "O4": "4 V at 1.98 to 2.12 Å", "O11 and O12": "3 V (1 at 1.73 to 1.74 and 2 at 1.95 to 2.11 Å)"}, "shortest_distances_of_other_pairs_Å": {"V–V": 2.78}, "lowest_mixture_of_other_formulas": [{"formula": "V6O11", "space_group": "P-1", "share_of_atoms": 0.85, "formation_energy_eV_per_atom": -2.664, "structure_is_from": "the Materials Project"}, {"formula": "VO2", "space_group": "C2/m", "share_of_atoms": 0.15, "formation_energy_eV_per_atom": -2.638, "structure_is_from": "our own calculations"}], "energy_above_that_mixture_meV_per_atom": 1}, "measured": ["Measured: formation enthalpy -4811.5 kJ/mol (298 K).", "Measured: volume 9.93 Å³/atom (diffraction)."], "structure": {"cell": {"a": 5.431, "b": 6.991, "c": 11.125, "alpha": 84.04, "beta": 89, "gamma": 70.88}, "sites": [["V", "1a", 0, 0, 0], ["V", "1c", 0, 0.5, 0], ["V", "2i", 0.2034, 0.2858, 0.5579], ["V", "2i", 0.2068, 0.7858, 0.5537], ["V", "2i", 0.2133, 0.9847, 0.2928], ["V", "2i", 0.2218, 0.4755, 0.289], ["V", "2i", 0.3879, 0.2644, 0.8582], ["V", "2i", 0.3883, 0.7652, 0.8515], ["O", "2i", 0.0273, 0.4269, 0.8309], ["O", "2i", 0.0509, 0.5708, 0.5928], ["O", "2i", 0.1077, 0.7311, 0.9504], ["O", "2i", 0.1295, 0.7345, 0.3763], ["O", "2i", 0.1498, 0.864, 0.7088], ["O", "2i", 0.198, 0.0507, 0.4733], ["O", "2i", 0.2477, 0.9022, 0.1385], ["O", "2i", 0.2789, 0.0327, 0.8993], ["O", "2i", 0.3221, 0.2049, 0.2492], ["O", "2i", 0.3688, 0.3298, 0.0142], ["O", "2i", 0.4184, 0.1913, 0.6799], ["O", "2i", 0.4569, 0.336, 0.443], ["O", "2i", 0.4967, 0.4924, 0.7964]], "relaxed_in": "r²SCAN", "before_relaxation": {"source": "a calculated one from the Materials Project", "space_group": "P-1", "cell": {"a": 5.444, "b": 7.008, "c": 11.142, "alpha": 84.08, "beta": 89.02, "gamma": 70.84}, "sites": [["V", "1a", 0, 0, 0], ["V", "1c", 0, 0.5, 0], ["V", "2i", 0.2033, 0.2864, 0.5573], ["V", "2i", 0.2053, 0.7863, 0.554], ["V", "2i", 0.2133, 0.9835, 0.2931], ["V", "2i", 0.2225, 0.4752, 0.2895], ["V", "2i", 0.3874, 0.2641, 0.8572], ["V", "2i", 0.3901, 0.7642, 0.8516], ["O", "2i", 0.0268, 0.427, 0.8309], ["O", "2i", 0.0507, 0.571, 0.5929], ["O", "2i", 0.1076, 0.7312, 0.9504], ["O", "2i", 0.13, 0.7341, 0.3763], ["O", "2i", 0.1506, 0.8639, 0.7093], ["O", "2i", 0.1977, 0.0506, 0.4729], ["O", "2i", 0.247, 0.9023, 0.1383], ["O", "2i", 0.2784, 0.0327, 0.8995], ["O", "2i", 0.3226, 0.2047, 0.2491], ["O", "2i", 0.3682, 0.3301, 0.0144], ["O", "2i", 0.4192, 0.1908, 0.6804], ["O", "2i", 0.4558, 0.336, 0.443], ["O", "2i", 0.4958, 0.4923, 0.7965]]}}, "notes_on_the_results": {"notes": ["The relaxed crystal is itself among the listed phases, one from the Materials Project, and the Materials Project or the COD lists a sample in its space group."]}, "run_times": {"relaxation_and_ground_state": ["The learned potential PET-OMat, first guess at the structure, which DFT may not use (40 atoms): 13 s on 4 vCPUs (AMD EPYC).", "r²SCAN single point, 56 runs: from 22 s (40 atoms, 90 k-points, light settings) to 15 min (160 atoms, 3×3×3 k-mesh, spin-polarised, light settings) on 16 vCPUs, summing to 2.5 h.", "r²SCAN single point, 4 runs (spin-polarised): from 3.9 min (40 atoms, 90 k-points, light settings) to 42 min (80 atoms, 45 k-points, light settings) on 32 vCPUs, summing to 57 min.", "r²SCAN relaxation, 6 runs (spin-polarised): from 16 min (40 atoms, 105 k-points, 15 steps) to 2.3 h (80 atoms, 60 k-points, 23 steps) on 16 vCPUs (AMD EPYC), summing to 6.3 h.", "r²SCAN relaxation, 2 runs (40 atoms, 105 k-points, spin-polarised): 78 min (14 steps) and 1.7 h (15 steps) on 32 vCPUs (AMD EPYC).", "r²SCAN single point, with its SCF unconverged, 2 runs (40 atoms, 90 k-points, spin-polarised, light settings): 4.5 to 5.3 min each on 16 vCPUs (AMD EPYC).", "r²SCAN relaxation, with its SCF unconverged, 2 runs (40 atoms, 105 k-points, spin-polarised): 5.1 to 7.0 min each on 16 vCPUs (AMD EPYC).", "r²SCAN single point with band energies, 4 runs (40 atoms, 252 k-points, spin-polarised): from 4.1 min (bands at 15 k-points) to 6.0 min (bands at 161 k-points) on 16 vCPUs (AMD EPYC), summing to 20 min.", "Together these used 280 vCPU-hours."]}}